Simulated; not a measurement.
{"title": "Diffusion of W through HfB₂, by Hf vacancies", "series": ["Guests in HfB₂, on the Hf site", "W in conducting borides, oxides and phosphides, on a metal's site"], "method": "Plane-wave PAW DFT in our DFT code, in a neutral periodic cell of the ideal crystal, of fixed size, at 0 K, with no zero-point energy or spin–orbit coupling. The learned potentials PET-MAD-S 1.6 and PET-OMat-S 1.0 proposed starting structures, and give none of the values. r²SCAN relaxed them with quicker settings: a 2×2×2 k-mesh, a smearing of 0.2 eV, coarser grids, larger cores for a host's late metals, and plane waves that fade out around 390 eV. r²SCAN's energies are single points at those structures, on a 5×5×5 mesh (interpolated from a coarser one) with that cutoff at 390 eV and a search for lower electronic and magnetic states, and are extrapolated from a smearing of 0.1 eV to none. PBEsol, RPBE and optB86b-vdW gave single points on the coarse mesh, with spin only where r²SCAN has moments and with those structures stretched to each one's own lattice, and take r²SCAN's correction for the mesh. ", "search": "As the barrier was high, each potential led a search of its own. In the one that is kept, the potential found 11 forms and tried 55 paths between them. Over both, r²SCAN made 39 relaxations, screened the saddles that could matter by single points, and made 24 climbing-image elastic bands, from bent starts. No saddle's vibrations were calculated. The search allows one vacancy, within 5.7 Å of the guest, and at most one host atom on a wrong site, so it leaves out clusters of vacancies. This is diffusion through the perfect lattice, while in a real film grain boundaries are often much faster.", "definitions": "The migration barrier is the highest saddle of the lowest path found on which the guest can travel without end, over the defect's lowest form. The pair has to travel as a whole, so the vacancy must also get round the guest, or leave it and come back. A binding energy is positive where the two attract. The activation energies are the highest saddle over the lone guest on its site, with and without the cost of making the vacancy, and hold at low temperature while few guests are paired. But where a vacancy costs less than the binding energy, most guests on these sites are paired in equilibrium, so the one with equilibrium vacancies counts from the pair, and equals the migration barrier. Clusters aren't allowed for. A guest that prefers another sort of site has to pay that difference too. A removed host atom goes to a reservoir at either of two limits. Each is where the host meets that pure element (hexagonal close-packed Hf; α-rhombohedral B) or, if that comes first, where the other element's vacancies cost nothing. Each method has its own limits, which are named as in r²SCAN. These are outer bounds, which ignore antisites, the host's other compounds and any that the guest would form. A relaxation volume is by how much the defect would swell the crystal at a fixed shape (which the bulk modulus also assumes), and directions are on the conventional cell's three axes.", "known_errors": "Against measurements, the main method's activation energies with equilibrium vacancies, taken at a pure element's chemical potential or midway between the two and not at these records' narrower limits, were 51% off on average (2.25 eV, and at worst 101% too high, for Mo in MoSi₂) for 10 cases in TiC, ZrC, NbC, NiAl, MoSi₂, TiSi₂, CoSi₂ and TiN, and 9 were too high. That misses our mark for the values. The other functionals erred alike. The cell's size and the search's limits explain a part. The rest, which wasn't tested, is probably that real samples are off stoichiometry, and diffuse by clusters of defects or along boundaries. So diffusion in a real film may be many decades faster. The barrier wasn't checked apart from the other terms. In tests, a final mesh 1.6 times as dense moved 9 barriers by 0.01 eV on average (0.4% of their size, and 0.03 eV at most), and 21 vacancies' formation energies by 0.03 eV on average (1.4% of their size, and 0.13 eV at most). Cells of twice the size moved 14 barriers by 0.09 eV on average (3.0% of their size, and 0.39 eV at most), and 12 vacancies' formation energies by 0.07 eV on average (2.3% of their size, and 0.29 eV at most). VASP in our DFT code's place moved 7 barriers by 0.01 eV on average (0.3% of their size, and 0.02 eV at most), and 4 vacancies' formation energies by 0.01 eV on average (0.3% of their size, and 0.02 eV at most). The search can miss a lower path or form. Of 53 routes that a test searched again, twice as hard and with other potentials, 4 ended with a saddle or a resting form over 0.1 eV lower, and 2 with one that much higher, by up to 23% of the barrier. Binding energies are less sure in proportion. The denser mesh moved 7 of them by 0.03 eV on average (9% of their size, and 0.06 eV at most), and the larger cells moved 10 by 0.04 eV (10%, and 0.14 eV at most).", "doubts": ["Some of these results are doubtful; see the notes after them."], "host": {"name": "HfB₂", "structure": "AlB₂ type", "space_group": "P6/mmm (191)", "r²SCAN lattice constants, Å": [3.137, 3.137, 3.479], "r²SCAN bulk modulus, GPa": 258, "supercell": "192 sites, at least 12.55 Å from their images", "formation energy, eV per atom": {"r²SCAN": -1.07, "PBEsol": -1.08, "RPBE": -0.98, "optB86b-vdW": -1.04}, "r²SCAN mean Bader charges, e": {"Hf": 1.7, "B": -0.85}, "r²SCAN chemical potentials, in eV from the pure elements'": {"Hf-rich": {"Hf": 0.0, "B": -1.6}, "B-rich": {"Hf": -3.21, "B": 0.0}}}, "values": {"migration barrier, eV": {"r²SCAN": 7.01, "PBEsol": 7.3, "RPBE": 6.77, "optB86b-vdW": 6.97}, "vacancy's formation energy, eV": {"against pure Hf": {"r²SCAN": 4.62, "PBEsol": 5.1, "RPBE": 4.33, "optB86b-vdW": 4.76}, "Hf-rich": {"r²SCAN": 4.62, "PBEsol": 5.1, "RPBE": 4.33, "optB86b-vdW": 4.76}, "B-rich": {"r²SCAN": 1.41, "PBEsol": 1.86, "RPBE": 1.39, "optB86b-vdW": 1.63}}, "activation energy with equilibrium vacancies, eV": {"Hf-rich": {"r²SCAN": 10.99, "PBEsol": 11.75, "RPBE": 10.46, "optB86b-vdW": 11.08}, "B-rich": {"r²SCAN": 7.78, "PBEsol": 8.51, "RPBE": 7.53, "optB86b-vdW": 7.96}}, "binding energy of the lowest pair, eV": {"r²SCAN": 0.65, "PBEsol": 0.65, "RPBE": 0.63, "optB86b-vdW": 0.64}, "activation energy at a fixed concentration of vacancies, eV": {"r²SCAN": 6.36, "PBEsol": 6.65, "RPBE": 6.13, "optB86b-vdW": 6.32}, "r²SCAN binding energy of a pair 5.43 Å apart, partly with the quicker settings, eV": 0.23, "the path's highest hop that moves the guest": {"in which": "the guest moves 3.08 Å", "its top over the lowest pair, eV": {"r²SCAN": 7.01, "PBEsol": 7.3, "RPBE": 6.77, "optB86b-vdW": 6.97}}, "directions": "That barrier is for travel within the (0 0 1) plane or any equivalent. A vacancy that goes further than 5.7 Å from the guest wasn't tried, and might open more directions at that barrier.", "migration barrier in all three dimensions (an upper bound), eV": {"r²SCAN": 9.14, "PBEsol": 9.24, "RPBE": 8.63, "optB86b-vdW": 9.02}, "agreement": "r²SCAN, PBEsol, RPBE and optB86b-vdW put the migration barrier from 6.77 to 7.30 eV, a spread of 8% of r²SCAN's value."}, "rates": {"about": "Each is log₁₀ of a rate in s⁻¹, as ν exp(−E/kT) with that functional's energy. ν is 4.4 THz, the frequency in a sine-shaped well of the limiting hop's r²SCAN height, length and mass. That leaves out the entropy and the number of equivalent hops, which can add two or more decades, and an error of 0.1 eV is 0.75 decades at 400 °C.", "one pair's passages over the highest saddle": {"100 °C": {"r²SCAN": -82.1, "PBEsol": -86.0, "RPBE": -78.8, "optB86b-vdW": -81.5}, "400 °C": {"r²SCAN": -39.9, "PBEsol": -42.0, "RPBE": -38.0, "optB86b-vdW": -39.5}, "800 °C": {"r²SCAN": -20.3, "PBEsol": -21.6, "RPBE": -19.1, "optB86b-vdW": -20.1}}}, "the lowest form, in r²SCAN": {"form": "The guest is on a site of Hf, 0.01 Å from its centre. Empty site: Hf (3.5 Å from the guest).", "guest's nearest atoms' distances, Å": {"B": [2.48, 2.48, 2.48, 2.49, 2.49, 2.49, 2.49, 2.49, 2.49, 2.5, 2.5, 2.5], "Hf": [3.12, 3.12, 3.12, 3.12, 3.12, 3.12]}, "guest's Bader charge, e": 0.99, "guest's Bader volume, Å³": 13.8, "guest's moment, μB": 0.0, "relaxation volume, Å³": -8.1, "atoms around the guest (x y z from it, Å)": "B 0.00 -1.80 1.71; B 1.55 -0.90 1.72; B 0.00 1.80 1.72; B -1.56 0.90 1.72; B -1.56 -0.90 1.72; B 1.56 0.90 1.72; B 0.00 -1.76 -1.77; B 1.53 -0.88 -1.77; B -1.53 0.88 -1.77; B -1.53 -0.88 -1.77; B 0.00 1.76 -1.77; B 1.53 0.88 -1.77; Hf 3.12 0.00 -0.02; Hf -1.56 -2.70 -0.02; Hf 1.56 2.70 -0.02; Hf -3.12 0.00 -0.02; Hf 1.56 -2.70 -0.02; Hf -1.56 2.70 -0.02; Hf 0.00 0.00 3.46"}, "the highest saddle, in r²SCAN": {"on a hop in which": "the guest moves 3.08 Å", "guest's nearest atoms' distances, Å": {"B": [2.13, 2.13, 2.17, 2.17], "Hf": [2.7]}, "guest's Bader charge, e": 0.88, "guest's Bader volume, Å³": 16.4, "guest's moment, μB": 0.62, "relaxation volume, Å³": 1.7, "atoms around the guest (x y z from it, Å)": "B 0.74 -0.43 -1.95; B 0.74 -0.43 1.95; B -0.90 0.51 -1.91; B -0.89 0.51 1.91; Hf 2.33 -1.35 0.00; Hf -2.42 1.40 0.00; B 2.23 0.51 -1.72; B 2.23 0.51 1.72; B 0.68 -2.19 1.73; B 0.68 -2.19 -1.73; B -0.83 2.29 -1.74; B -2.40 -0.43 -1.74; B -2.40 -0.43 1.74; B -0.83 2.29 1.74"}, "path": {"about": "Energies here are r²SCAN's with the quicker settings, over form A, which is the lowest with the final ones. These hops can be repeated without end, and each round advances the guest by 1.57 Å along [1 0 0] on average.", "forms": {"A": {"energy, eV": 0.0, "form": "The guest is on a site of Hf, 0.01 Å from its centre. Empty site: Hf (3.5 Å from the guest)."}, "B": {"energy, eV": 0.0, "form": "The guest is on a site of Hf, 0.03 Å from its centre. Empty site: Hf (3.1 Å from the guest)."}}, "hops": [{"from": "B", "to": "B", "in which": "the guest moves 3.08 Å", "top, eV": 6.85}, {"from": "B", "to": "B", "in which": "an atom of Hf moves 3.05 Å", "top, eV": 6.35}]}, "notes_on_the_results": {"doubts": ["In r²SCAN the guest and a vacancy on the Hf sites still attract by 0.23 eV when 5.43 Å apart. If that comes from the cell's size, that site's solution, binding and activation energies are off by up to as much."]}, "run_times": ["r²SCAN relaxation of the perfect supercell, in our DFT code (192 atoms): 156 s on 16 vCPUs (AMD EPYC).", "r²SCAN single points at the full cutoff, on the fine mesh with a search for lower electronic states, and on the coarse mesh, in our DFT code, 3 runs (191 to 192 atoms): 618 to 925 s each on 32 vCPUs (AMD EPYC, Intel Xeon).", "single points in PBEsol, RPBE, optB86b-vdW, in our DFT code, 3 runs (191 to 192 atoms): 311 to 425 s each on 8 vCPUs (AMD EPYC).", "relaxations of a reference crystal or molecule in each functional, in our DFT code, 8 runs (1 to 36 atoms): 4 to 49 s each on 8 vCPUs (AMD EPYC).", "a search for forms and paths with the learned potential PET-OMat-S 1.0, which only proposes structures (191 atoms): 1,238 s on 8 vCPUs (AMD EPYC).", "a stretch of the search for the lowest path, which is many r²SCAN relaxations and elastic bands, in our DFT code, 8 runs (191 atoms): 3 to 13,242 s each on 16 vCPUs (AMD EPYC, Intel Xeon).", "a search for forms and paths with the learned potential PET-MAD-S 1.6, which only proposes structures (191 atoms): 2,182 s on 8 vCPUs (AMD EPYC).", "a stretch of the search for the lowest path, which is many r²SCAN relaxations and elastic bands, in our DFT code (191 atoms): 2,011 s on one H100.", "r²SCAN single points at the full cutoff, on the fine mesh with a search for lower electronic states, and on the coarse mesh, in our DFT code, 3 runs (191 atoms): 36 to 47 s each on one H100.", "single points in PBEsol, RPBE, optB86b-vdW, in our DFT code (191 atoms): 71 s on one H100.", "single points in HSE06, in our DFT code (191 atoms): 149 s on one H100.", "a search for single sites' forms with the learned potential PET-OMat-S 1.0, which only proposes structures, 2 runs (191 to 192 atoms): 195 to 1,089 s each on 4 vCPUs (AMD EPYC).", "r²SCAN relaxations of one site, in our DFT code, 2 runs (191 to 192 atoms): 166 to 568 s each on 8 vCPUs (AMD EPYC)."]}